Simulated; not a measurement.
{"formula": "Ca6TaO8", "space_group": "Fm-3m", "property": "surface energy and work function", "of": {"face": "(1 1 0)", "termination": "half a plane of Ca, with 2 O at 0.23 Å beneath it as cut"}, "method": {"name": "r²SCAN on a slab", "program": "dft", "known_error": "In our r²SCAN tests, work functions were 0.2 eV too low on average and up to 0.7 (37 faces of 16 crystals), and five elements' mean surface energies within 21% of measurement; compounds' are untested."}, "notes": ["The surface stress is rough: in our test on one face of a metal, it went from 0.8 to 1.9 N/m with the mesh and the thickness.", "The cut leaves half of one plane on each side, and a face that ends in a whole plane can have very different values.", "The cut breaks 25.2 Ca–O (2.37 to 2.39 Å) bonds per nm², for the two new faces together.", "The slab is bare and stoichiometric. A learned potential (PET-OMat) chose its cut and starting positions, from which r²SCAN relaxed it. A reconstruction may have been missed, and no other thickness was tried.", "The values leave out spin–orbit coupling.", "The remaining notes are on the crystal's structure and ground state.", "Without a U, r²SCAN can turn an insulating oxide or halide with moments into a metal.", "r²SCAN can give a metal moments that are too large, or that the real one lacks, and can choose the wrong order."], "caution": "Some of these results are doubtful; see the notes after them.", "values": {"surface_energy_J_per_m2": 0.76, "work_function_eV": null, "tensile_surface_stress_averaged_over_directions_N_per_m": 0.0, "outer_atoms_move_out_from_slab_middle_A": {"Ca": -0.11}}, "structure": {"cell": {"a": 9.482}, "sites": [["Ca", "24d", 0, 0.25, 0.25], ["Ta", "4a", 0, 0, 0], ["O", "8c", 0.25, 0.25, 0.25], ["O", "24e", 0.2162, 0, 0]], "relaxed_in": "r²SCAN", "starting_structure": "a calculated one from the Alexandria database", "slab": {"atoms": 60, "thickness_A": 13.4, "surface_cell": {"a": 6.71, "b": 9.48, "gamma": 90.0}}}, "ground_state": {"method": "r²SCAN", "program": "dft", "energy_above_hull_meV_per_atom": 77, "magnetic_order": "ferromagnetic", "kind_of_order_is_decided_in_this_method": false}, "notes_on_the_results": {"notes": ["Those differ slightly, which adds to the error of any difference between the runs, and can by itself fail a check.", "The crystal has next to no gap, but the slab has one of 0.49 eV, and its Fermi level is taken at the middle of that. So its levels are unreliable, and aren't given as values.", "By its gap, even the slab's middle seems to have lost the crystal's carriers. So the surface energy and stress may depend on the slab's thickness, and needn't be a thick crystal's.", "The slab loses the crystal's weak moments, of up to 0.07 μB, so its energy is counted from the crystal without them. A run of one of its faces passed through a lower state, so a slab with moments may be lower.", "The remaining notes are on the crystal's structure and ground state.", "The magnetic order is undecided, since no order with opposed spins was tried.", "The ground state's Fermi level lies about 0.4 eV above a gap of about 4.5 eV, with 1 electron between them for every 15 atoms."]}, "run_times": {"this_property": ["The learned potential PET-OMat, first guess at the structure, which DFT may not use (15 atoms): 9 s on 4 vCPUs (AMD EPYC).", "The learned potential PET-OMat, screening and relaxations of candidate slabs, 3 runs (at most 96 atoms): from 33 s (1 face) to 3.0 min (7 faces) on 16 vCPUs (Intel Xeon), summing to 4.5 min.", "r²SCAN relaxation in a fixed cell (45 atoms, 36 k-points, spin-polarised, cell with vacuum, 7 steps): 18 min on 16 vCPUs (AMD EPYC).", "r²SCAN single point (45 atoms, 81 k-points, spin-polarised, cell with vacuum): 24 s on one H100 GPU.", "r²SCAN single point, 3 runs (15 atoms): from 3.8 min to 7.0 min (both of those: 1,134 k-points, spin-polarised) on 4 vCPUs, summing to 17 min.", "r²SCAN single point, 2 runs (spin-polarised): 2.4 min (60 atoms, 45 k-points, cell with vacuum) and 5.3 min (30 atoms, 540 k-points) on 16 vCPUs.", "r²SCAN single point, 4 runs (spin-polarised): from 7 s (15 atoms, 1,080 k-points) to 11 s (30 atoms, 540 k-points) on one H100 GPU, summing to 37 s.", "r²SCAN relaxation in a fixed cell, 3 runs (60 atoms, 24 k-points, spin-polarised, cell with vacuum): from 2.1 min (6 steps) to 6.9 min (7 steps) on 16 vCPUs, summing to 15 min.", "r²SCAN relaxation in a fixed cell (60 atoms, 24 k-points, spin-polarised, cell with vacuum, 6 steps): 13 s on one H100 GPU.", "r²SCAN single point with band energies, 3 runs (60 atoms, bands at 14 k-points, spin-polarised, cell with vacuum): from 3.5 min to 5.7 min (both of those: 45 k-points) on 16 vCPUs (AMD EPYC), summing to 14 min.", "Together these used 17 vCPU-hours and 74 s of an H100.", "These runs were for 3 cuts of its faces together."]}}